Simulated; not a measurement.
{"material": "amorphous SiO₂/largely crystalline HfO₂ with an oxide layer of 75% Rb and 25% Ga", "family": "dipole layers between amorphous silica and largely crystalline hafnia", "design": {"dopant": "Ga", "codopant": "Rb", "share": 75}, "added_cations_1e14_per_cm2": {"Ga": 1.81, "Rb": 5.44}, "method": "Learned potentials made this structure. NEP89 quenched the two films, and PET-MAD relaxed them, and then, with every mass set to 25 u, melted the middle of the stack at 5000 K, held it at 3200 K for 4.5 ps, cooled it to 1400 K in 9 ps and then to 100 K, and relaxed it. r²SCAN at 500 eV (PAW, Γ point, dipole correction) then relaxed it for up to 12 steps, towards 0.12 eV/Å. Atoms tagged 0 stayed where the potentials put them, and those tagged 2 moved as one body. The undoped stacks' and crystalline oxides' values were calculated beforehand in the DFT code, with the same PAW files. A threshold shift is the vacuum step of a blank, which is the same stack with a layer of HfO₂, less this stack's.", "check_against_measurements": "This method missed its check: for six elements, differences between mean shifts were 0.32 V off, where 0.25 was allowed and predicting no change gives 0.44. That supports a large change's direction, and not its size. The other quantities are unchecked. No measured shift was compared for Ga. No measured shift was compared for Rb.", "limits": "There is no silicon channel, gate metal or fixed charge, and the layer was put at the interface by hand. The potentials have no explicit long-range electrostatics. PET-MAD's energies favour large dipoles more than r²SCAN's do, so it probably exaggerates differences between layers. The slab's free faces can set its gap. The melt's height is fixed by an assumed volume for each oxide, which the added thickness mostly repeats.", "note": "This is one small glass. Its step scatters from glass to glass by 0.6 to 1.2 V, depending on the layer, so only the mean of many is a prediction. A state's shares are as the DFT code divides it among the atoms, and another division would give other shares.", "zero_of_the_shifts": "The blank only adds HfO₂ to HfO₂, which should shift nothing, yet its vacuum step lies 0.26 ± 0.05 V from that of the stack with no layer, for an unknown cause. So the zero of these shifts is unsure by about that much, and those from the blank were mostly more negative than the measured ones.", "threshold_shift_of_all_cells_V": {"mean": -1.394, "standard_error": 0.114, "cells": 125, "mean_from_the_stack_with_no_layer": -1.127}, "r2SCAN": {"vacuum_step_hafnia_less_silica_eV": 0.176, "slab_gap_eV": 3.715, "highest_filled_state_shares": {"Si": 0.0, "O": 0.94, "Hf": 0.05, "Rb": 0.01, "Ga": 0.0}, "lowest_empty_state_shares": {"Si": 0.11, "O": 0.59, "Hf": 0.07, "Rb": 0.15, "Ga": 0.07}, "threshold_shift_V": -2.258, "largest_force_left_eV_per_angstrom": 0.065, "dopants": {"Ga": {"effective_coordination_number": 3.95, "oxygen_bond_angstrom": 1.846, "share_of_its_oxygens_on_Si": 0.29, "share_of_its_oxygens_on_Hf": 0.71}, "Rb": {"effective_coordination_number": 5.51, "oxygen_bond_angstrom": 2.916, "share_of_its_oxygens_on_Si": 0.52, "share_of_its_oxygens_on_Hf": 0.48}}, "Si_O_Si_bridges": 47, "oxygens_on_one_Si": 3, "O_O_bonds": 0}, "structure_from_the_learned_potentials": {"cell_angstrom": [10.5, 10.5, 29.0], "elements": "Si Si Si O O Si O Si O O O O O Si O Si O Si O O O Si O O Si O O O O O Si Si Si O Si Si O Si O O O O Si O Si O O O O O Si Si O O O Si Si O O O Si O O Si O O O O O O O O Hf O O O Hf O O O O O O O O O O O Hf Hf O O O O Hf O Hf Hf Hf Hf Hf O O O O Hf O Hf O Hf Hf O O O O Hf O O Hf O Hf Hf Hf O O Hf Hf O Hf Hf O O O O Hf O O O O O O O O O Rb Rb O O Ga Rb O Rb Rb Rb O O Ga O", "tags": "10000010011110101010001000001111110011000001101000111111111011110110100012221221221222211111122111212121121212221121112221122111221221211122122111111111111111", "positions_angstrom": [[4.437, 6.341, 11.774], [4.351, 6.326, 8.728], [2.448, 8.462, 7.879], [2.838, 4.144, 6.039], [7.627, 9.33, 5.181], [5.653, 1.527, 7.629], [5.082, 0.845, 8.977], [7.677, 0.293, 5.876], [6.146, 0.677, 6.309], [0.713, 4.413, 12.519], [7.666, 7.657, 12.418], [3.919, 6.406, 10.256], [4.408, 7.708, 12.568], [7.079, 5.138, 5.982], [7.901, 10.01, 11.361], [1.261, 4.443, 6.289], [2.055, 4.382, 10.258], [0.442, 7.311, 6.23], [4.354, 9.408, 10.633], [1.574, 8.473, 6.496], [0.241, 3.421, 5.488], [9.214, 2.897, 5.804], [8.681, 5.323, 12.07], [8.537, 1.519, 5.145], [8.112, 7.9, 5.811], [5.745, 7.101, 8.57], [7.882, 7.853, 7.432], [10.353, 6.924, 7.681], [9.999, 3.836, 10.229], [0.028, 9.916, 11.537], [0.057, 7.607, 9.15], [9.283, 10.05, 10.502], [7.519, 6.311, 11.523], [0.276, 6.237, 9.983], [7.291, 6.694, 8.421], [4.309, 4.074, 6.718], [5.799, 9.597, 12.875], [7.346, 9.248, 12.717], [3.362, 9.729, 8.227], [4.557, 2.524, 7.03], [8.149, 4.062, 5.42], [8.451, 0.153, 7.294], [8.473, 1.536, 8.162], [9.434, 8.684, 9.605], [3.834, 10.487, 9.571], [7.405, 5.312, 7.573], [1.438, 8.438, 9.144], [3.285, 7.091, 7.794], [7.002, 2.208, 8.232], [9.685, 7.836, 5.377], [4.22, 9.388, 12.283], [9.684, 3.992, 11.859], [7.83, 6.512, 9.93], [3.272, 5.418, 12.489], [8.992, 2.799, 12.586], [1.062, 9.949, 12.815], [2.815, 1.386, 11.954], [9.075, 0.93, 9.592], [1.47, 1.049, 12.812], [4.376, 4.826, 8.152], [2.221, 4.332, 11.863], [5.984, 5.723, 11.738], [3.019, 2.964, 12.199], [0.663, 4.715, 9.482], [0.984, 4.418, 7.909], [2.789, 0.994, 10.346], [4.069, 0.608, 12.587], [9.368, 2.627, 7.402], [0.394, 9.452, 14.198], [7.318, 6.586, 5.247], [1.026, 5.926, 5.651], [5.529, 4.662, 5.792], [1.559, 9.924, 19.697], [3.844, 6.396, 22.032], [6.332, 1.15, 23.792], [3.844, 9.896, 22.034], [6.492, 3.047, 19.694], [6.374, 6.396, 21.835], [1.127, 6.392, 21.856], [5.177, 4.67, 20.206], [6.331, 4.647, 23.789], [3.532, 1.142, 23.852], [5.699, 1.138, 19.978], [8.771, 8.144, 23.855], [1.086, 4.643, 23.812], [6.331, 8.152, 23.785], [9.101, 2.889, 22.04], [10.244, 6.342, 18.241], [6.504, 9.779, 19.696], [6.272, 5.386, 16.72], [6.325, 7.008, 15.536], [0.084, 2.954, 18.051], [8.126, 10.181, 18.656], [6.373, 9.903, 21.831], [2.383, 6.393, 23.435], [8.774, 8.636, 16.459], [1.26, 6.317, 19.719], [9.226, 4.463, 18.374], [10.219, 1.141, 22.335], [9.542, 1.089, 18.236], [7.624, 9.894, 23.42], [10.489, 8.083, 20.207], [1.128, 9.894, 21.854], [8.149, 2.498, 18.72], [2.48, 4.661, 19.946], [2.383, 2.892, 23.435], [7.739, 4.804, 19.716], [10.216, 4.641, 22.338], [5.189, 8.172, 20.187], [7.624, 6.394, 23.422], [2.383, 9.893, 23.436], [9.1, 9.892, 22.038], [8.145, 4.529, 16.61], [2.518, 1.145, 19.881], [6.376, 2.892, 21.832], [1.49, 2.846, 19.654], [5.652, 3.562, 17.976], [10.474, 1.158, 20.107], [7.624, 2.89, 23.421], [3.531, 8.143, 23.851], [4.962, 4.646, 22.316], [3.823, 4.62, 18.315], [6.599, 6.461, 19.778], [1.128, 2.887, 21.853], [3.847, 2.894, 22.036], [9.254, 8.22, 18.607], [3.83, 7.999, 18.609], [2.693, 3.072, 17.956], [4.961, 8.147, 22.314], [4.964, 1.146, 22.315], [7.63, 6.863, 17.945], [1.087, 8.145, 23.812], [8.77, 4.64, 23.853], [9.564, 0.96, 16.187], [10.217, 8.143, 22.337], [10.451, 4.599, 20.166], [2.5, 8.044, 20.097], [5.727, 9.136, 17.797], [1.088, 1.145, 23.812], [8.774, 1.14, 23.854], [4.431, 4.872, 16.231], [9.101, 6.393, 22.043], [3.53, 4.645, 23.85], [2.646, 6.417, 18.066], [7.61, 2.31, 14.861], [9.278, 6.461, 14.704], [5.234, 6.354, 18.243], [2.872, 9.579, 18.072], [6.959, 8.23, 16.718], [3.254, 7.046, 15.033], [7.777, 8.129, 20.082], [1.274, 2.627, 15.433], [4.322, 1.113, 17.216], [6.557, 2.034, 11.292], [8.055, 9.821, 14.034], [2.491, 9.179, 12.605], [9.435, 9.909, 15.252], [0.143, 9.773, 18.224]]}, "structure_after_r2SCAN": {"cell_angstrom": [10.5, 10.5, 29.0], "elements": "Si Si Si O O Si O Si O O O O O Si O Si O Si O O O Si O O Si O O O O O Si Si Si O Si Si O Si O O O O Si O Si O O O O O Si Si O O O Si Si O O O Si O O Si O O O O O O O O Hf O O O Hf O O O O O O O O O O O Hf Hf O O O O Hf O Hf Hf Hf Hf Hf O O O O Hf O Hf O Hf Hf O O O O Hf O O Hf O Hf Hf Hf O O Hf Hf O Hf Hf O O O O Hf O O O O O O O O O Rb Rb O O Ga Rb O Rb Rb Rb O O Ga O", "tags": "10000010011110101010001000001111110011000001101000111111111011110110100012221221221222211111122111212121121212221121112221122111221221211122122111111111111111", "positions_angstrom": [[4.486, 6.259, 11.752], [4.351, 6.326, 8.728], [2.448, 8.462, 7.879], [2.838, 4.144, 6.039], [7.627, 9.33, 5.181], [5.653, 1.527, 7.629], [5.11, 0.831, 8.966], [7.677, 0.293, 5.876], [6.146, 0.677, 6.309], [0.747, 4.326, 12.476], [7.749, 7.568, 12.344], [3.922, 6.389, 10.253], [4.484, 7.621, 12.553], [7.079, 5.138, 5.982], [7.952, 9.956, 11.343], [1.261, 4.443, 6.289], [2.101, 4.317, 10.235], [0.442, 7.311, 6.23], [4.529, 9.355, 10.57], [1.574, 8.473, 6.496], [0.241, 3.421, 5.488], [9.214, 2.897, 5.804], [8.694, 5.185, 12.016], [8.537, 1.519, 5.145], [8.112, 7.9, 5.811], [5.745, 7.101, 8.57], [7.882, 7.853, 7.432], [10.353, 6.924, 7.681], [10.041, 3.784, 10.179], [0.112, 9.895, 11.385], [0.07, 7.579, 9.155], [9.302, 10.023, 10.451], [7.564, 6.215, 11.494], [0.323, 6.212, 9.983], [7.291, 6.694, 8.421], [4.309, 4.074, 6.718], [5.88, 9.498, 12.852], [7.426, 9.143, 12.682], [3.362, 9.729, 8.227], [4.557, 2.524, 7.03], [8.149, 4.062, 5.42], [8.451, 0.153, 7.294], [8.473, 1.536, 8.162], [9.426, 8.649, 9.559], [3.903, 10.432, 9.567], [7.405, 5.312, 7.573], [1.443, 8.422, 9.141], [3.285, 7.091, 7.794], [7.002, 2.208, 8.232], [9.685, 7.836, 5.377], [4.324, 9.293, 12.216], [9.721, 3.879, 11.808], [7.866, 6.451, 9.901], [3.332, 5.308, 12.449], [9.066, 2.639, 12.478], [1.155, 9.78, 12.64], [2.869, 1.266, 11.966], [9.08, 0.917, 9.57], [1.54, 0.878, 12.815], [4.376, 4.826, 8.152], [2.265, 4.232, 11.84], [6.021, 5.636, 11.676], [3.027, 2.851, 12.197], [0.703, 4.688, 9.484], [0.984, 4.418, 7.909], [2.848, 0.9, 10.357], [4.14, 0.502, 12.585], [9.368, 2.627, 7.402], [0.511, 9.078, 13.927], [7.318, 6.586, 5.247], [1.026, 5.926, 5.651], [5.529, 4.662, 5.792], [1.968, 9.546, 19.359], [4.292, 6.031, 21.701], [6.779, 0.785, 23.46], [4.292, 9.531, 21.703], [6.894, 2.69, 19.357], [6.821, 6.032, 21.504], [1.574, 6.027, 21.525], [5.598, 4.309, 19.861], [6.778, 4.283, 23.458], [3.979, 0.777, 23.521], [6.111, 0.782, 19.649], [9.218, 7.779, 23.524], [1.533, 4.278, 23.481], [6.779, 7.788, 23.454], [9.548, 2.524, 21.709], [10.654, 5.99, 17.9], [6.917, 9.425, 19.383], [6.657, 5.054, 16.366], [6.712, 6.684, 15.206], [0.494, 2.608, 17.758], [8.531, 9.854, 18.361], [6.82, 9.538, 21.5], [2.83, 6.028, 23.104], [9.13, 8.299, 16.186], [1.676, 5.949, 19.393], [9.622, 4.107, 18.072], [10.666, 0.776, 22.004], [9.952, 0.748, 17.955], [8.071, 9.529, 23.088], [10.927, 7.725, 19.868], [1.575, 9.529, 21.523], [8.554, 2.158, 18.395], [2.911, 4.296, 19.62], [2.83, 2.527, 23.104], [8.15, 4.448, 19.407], [10.663, 4.276, 22.006], [5.619, 7.802, 19.86], [8.071, 6.029, 23.091], [2.83, 9.528, 23.105], [9.548, 9.527, 21.707], [8.559, 4.209, 16.3], [2.94, 0.765, 19.498], [6.823, 2.527, 21.501], [1.918, 2.482, 19.332], [6.073, 3.209, 17.618], [10.91, 0.795, 19.79], [8.071, 2.526, 23.09], [3.978, 7.778, 23.52], [5.41, 4.281, 21.985], [4.236, 4.257, 17.989], [7.014, 6.102, 19.454], [1.576, 2.523, 21.522], [4.294, 2.53, 21.705], [9.659, 7.865, 18.297], [4.239, 7.629, 18.305], [3.106, 2.72, 17.616], [5.409, 7.782, 21.982], [5.411, 0.781, 21.984], [8.024, 6.51, 17.623], [1.534, 7.78, 23.481], [9.217, 4.276, 23.522], [9.939, 0.699, 15.913], [10.664, 7.779, 22.006], [10.879, 4.255, 19.835], [2.937, 7.683, 19.79], [6.115, 8.785, 17.496], [1.535, 0.78, 23.481], [9.221, 0.775, 23.523], [4.814, 4.552, 15.882], [9.548, 6.028, 21.712], [3.977, 4.28, 23.519], [3.045, 6.051, 17.743], [7.798, 1.968, 14.837], [9.762, 6.177, 14.535], [5.638, 5.996, 17.907], [3.25, 9.16, 17.702], [7.325, 7.877, 16.424], [3.405, 6.802, 15.004], [8.2, 7.769, 19.759], [1.563, 2.513, 15.222], [4.693, 0.726, 16.879], [6.574, 2.003, 11.341], [8.159, 9.685, 13.99], [2.588, 9.077, 12.338], [9.674, 9.645, 15.057], [0.537, 9.419, 17.894]]}, "run_times": ["melt and quench of 2 cells with the learned potential PET-MAD, 64 runs (158 atoms): 2,617 to 5,335 s each on 4 vCPUs (AMD EPYC, Intel Xeon).", "r²SCAN relaxation, 125 runs (158 atoms): 124 to 1,173 s each on 16 vCPUs (AMD EPYC, Intel Xeon).", "HSE06 single point, 4 runs (158 atoms): 615 to 832 s each on 16 vCPUs (Intel Xeon)."]}